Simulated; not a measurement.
{"film": "amorphous In–Ga–Zn oxide (In:Ga:Zn = 3:1:1)", "defect": "one H in an oxygen vacancy", "series": "Single H atoms in oxygen vacancies in amorphous In–Ga–Zn oxide (In:Ga:Zn = 3:1:1), from site to site", "method": "Plane-wave PAW DFT in our DFT code, at the one k-point (¼, ¼, ¼) and at the film's own fixed lattice. r²SCAN found the structures, with the middle of a smooth cutoff at 330 eV in the searches and then at 540 eV. HSE06, DD-PBE0 and HISS are single points at those structures, at 510 eV. DD-PBE0 has 1/ε∞ = 0.26 of exact exchange, by the film's calculated ε∞, and HISS is a double range-separated hybrid. An even number of electrons was relaxed without spin, and then tested for a lower magnetic state in r²SCAN, but in the hybrids only at saddles with a narrow gap. \"HSE06, relaxed\" is no single point, but has each structure converged again in HSE06. At each charge DFT relaxed starting structures about the site, and for a full shell that stayed there a learned potential proposed more. The lowest form at the site was taken, which needn't be the lowest in the cell. Where hops were searched, it then settled, step by step, into any lower minimum that it reaches with its electrons kept, either over less than 0.2 eV or, if that minimum is no hop away, by a way no higher than its lowest hop. Values are for the settled form unless they say otherwise. Only forms with the H on metal were searched, and a hydroxyl beside trapped electrons may lie lower. Further electrons count as the defect's if a metal within 4.2 Å of the H has a good share of them, so their trap may be a new bond beside it. Some starts at −1 moved metals or an O by 1 to 3 Å to make room for one, and how fast such a form arises is unknown. The learned potential followed up only the first round of those starts, and only where that gave a new or lower form. A formation energy has the Fermi level at the conduction edge, counts O from ½O₂ and H from ½H₂ at rest, and has Kumagai and Oba's correction for a charge's images. A level (q/q′) is the Fermi level at which those charges tie. Levels are counted from the same method's conduction edge in the perfect cell, with its atoms at rest, so a negative one is in the gap and a positive one in the band. That edge is at Γ, from a 2×2×2 mesh. Electrons that spread over more than a quarter of the atoms are the band's, and give no value. Atoms' shares and charges, lengths and harmonic wavenumbers are r²SCAN's. A free energy adds the ideal gas and three modes for each atom that comes or goes, and no other change in the film's vibrations or edges. To see whether the glass itself had relaxed, each full shell's form was undone, with any missing O put back in the best of up to 25 holes. A form one hop away wasn't, and may include such a gain. It's the end of one of the lowest few hops, and others may end lower. In, Ga and Zn count as bonded to O within 2.65, 2.35 and 2.5 Å, and to H within 2.45, 2.2 and 2.25. A bond to O is broken or made if it passes that by 0.15 Å on both sides. Coordinates are in Å from the O, the vacant site, the H or the middle of two H.", "film's_making": "The film is modelled by 8 cubic, periodic and stoichiometric cells of 168 atoms, with no surface and no hydrogen of their own. A learned potential cooled each from a melt, at 10 K/ps from 1,900 to 700 K, at no pressure. r²SCAN relaxed the cells to zero pressure, though a cube keeps a shear stress of about 1 GPa, and aged them: it put a vacancy (neutral, and +2) or a proton at each O, or a hydride beside each metal atom, relaxed, undid that and relaxed again, and kept any form that was over 0.04 eV lower with no O–O or metal–metal bond. A wider search can still find lower ones. A sputtered or ALD film isn't made so, and its structure may differ.", "known_errors": "At 34 sites r²SCAN's search was repeated with twice the effort and another seed. Of their 60 forms, 49 kept their energy within 0.05 eV. Seven came out lower, by up to 0.4 eV (about 30% of r²SCAN's gap), and four higher, by up to 0.75. Forms in five compositions were relaxed again in cells eight times as large, in r²SCAN at the lower cutoff and with no new search. Some bare vacancies then gave their electrons to the band, and fell by 0.4 to 1.5 eV (30% of r²SCAN's gap or more), so the small cell can hold forms that a film wouldn't. They were all three neutral ones whose filled level lay within 0.3 eV of the conduction edge, three of 13 from there to 0.7, and seven of nine at +1 within 0.6, but none of 13 deeper forms. With electrons kept at the defect, 39 levels moved by 0.05 eV (root mean square; 4% of that gap), and 81 formation energies by 0.06, but 20 others, in which more than five atoms move over 0.5 Å, by 0.18 (15%). At the same structures, 16 r²SCAN levels differed in VASP by 0.04 eV, and 40 formation energies by 0.07 (root mean squares; 3 and 5% of the gap). From each method's conduction edge, 29 levels lay on average 0.57 eV higher in r²SCAN than in the RPA with G₀W₀'s edge, and 0.40 higher in HSE06 (19 and 14% of G₀W₀'s gap). DD-PBE0's and HISS's differed from the RPA's by 2 and 5% of it (root mean squares), though their gaps are 17% wider. Those tests were made before starts that rearrange the film were added at −1. With about twice the starts, that form's energy then stayed within 0.05 eV at 11 of 16 sites, fell at two, by up to 0.7 eV (about half of r²SCAN's gap), and rose at three, by up to 0.5. In cells eight times as large, 20 forms with two electrons trapped beside one H were relaxed again too. Five of the nine whose filled level lay over r²SCAN's conduction edge or within 0.3 eV of it gave them to the band, but none of 11 deeper ones. With their electrons kept, their levels moved by 0.05 eV (root mean square; 3% of r²SCAN's gap). ", "lab_check": "We found no measured thermodynamic level or formation energy of this defect in an amorphous film, so those and their trends with composition are unchecked. In crystalline ZnO, r²SCAN makes H on an O site a shallow donor, as is observed. Five of hydrogen's harmonic wavenumbers in crystalline ZnO and In₂O₃ were 5.3% from measured ones in r²SCAN (root mean square, with the stretches' anharmonicity taken out), which just misses our bar of 5%. This defect's two were 8% low and 5% high. HSE06's gap of amorphous InGaZnO₄ is 21% under measured ones, and DD-PBE0's and HISS's are 8 to 9% over.", "cell": {"atoms": "In42 Ga14 Zn14 O98", "side_Å": 12.97, "film's_density_g/cm³": 6.27}, "site": "cell 8, site 110 (In2Zn2), an O that was chosen at random, apart from its cell's others", "that_O_in_the_perfect_film": {"its_metals_(and_how_many_O_each_has)": "Zn at 1.94 Å (5 O), Zn at 1.95 Å (4 O), In at 2.17 Å (6 O), In at 2.40 Å (6 O)", "Bader_charge_e": -1.3, "electron's_potential_energy_over_the_mean_at_O_eV": 0.33, "atoms_within_3.5_Å_xyz": "O 0.00 0.00 0.00; Zn -1.84 0.38 -0.50; Zn 1.36 -1.40 -0.03; In 1.35 1.56 0.68; In -1.20 -1.62 1.30; O -2.23 0.23 1.61; O 2.34 -0.28 1.46; O -2.27 -1.68 -0.75; O 0.18 -2.89 0.39; O 2.44 1.52 -1.15; O 0.41 1.88 2.54; O -2.19 2.35 -0.59; O 2.95 -1.32 -1.03; O -0.22 -1.26 3.18"}, "cell's_gap_eV": {"r²SCAN": 0.95, "HSE06": 2.0, "DD-PBE0": 2.79, "HISS": 2.9, "HSE06, relaxed": 2.06}, "calculated_static_permittivity_in_the_correction": 13.9, "charges": [{"charge": "+1", "starting_structures": "26", "hydrogen_is": "H on metal", "hydrogen": [{"nearest_O_Å": 2.833, "its_metals": "Zn at 1.76 Å (3 O), Zn at 1.79 Å (4 O)", "Bader_charge_e": -0.48}], "from_the_chosen_site_Å": 0.37, "film's_change": {"furthest_move": "In by 0.31 Å"}, "atoms_within_3.5_Å_xyz": "H 0.00 0.00 0.00; Zn 1.17 -1.27 0.34; Zn -1.77 0.21 -0.13; In 1.50 1.71 1.13; O 2.19 -0.25 1.78; O -2.18 -1.81 -0.26; O -2.17 0.08 1.91; O 2.41 1.54 -0.76; O 0.19 -2.84 0.85; In -1.38 -1.92 1.84; O -2.17 2.21 -0.21; O 2.79 -1.31 -0.65; O -2.48 0.23 -2.08; O 0.68 -0.41 -3.25; In -0.81 0.94 -3.13; In 2.51 0.08 -2.28; O 0.33 1.81 2.85", "H's_wavenumbers_cm⁻¹": [1316, 790, 595], "formation_energy_eV": {"r²SCAN": 2.69, "HSE06": 2.67, "DD-PBE0": 3.03, "HISS": 3.29, "HSE06, relaxed": 2.7}, "of_which_the_images'_correction_in_r²SCAN_eV": 0.1, "to_add_for_a_free_energy_eV": {"for its H, against 0.05 bar of H₂": {"100 °C": 0.28, "250 °C": 0.4}, "note": "Those two gases can't be in equilibrium together. In H₂, water sets a far lower potential for O, which wasn't calculated."}}, {"charge": "0", "starting_structures": "7, of which 5 gave electrons to the conduction band", "hydrogen_is": "H on metal", "hydrogen": [{"nearest_O_Å": 2.831, "its_metals": "Zn at 1.77 Å (4 O), Zn at 1.83 Å (2 O), In at 2.29 Å (5 O)", "Bader_charge_e": -0.49}], "trapped_electrons": {"of_the_highest_filled_level": "Zn with 2 O has 28% (and gains 0.49 e), In with 5 O has 10% (and gains 0.24 e)", "closest_of_those_metals": "Zn–In at 2.84 Å, against 2.89 in the perfect film"}, "from_the_chosen_site_Å": 0.53, "film's_change": {"furthest_move": "O by 1.87 Å", "move_over_0.5_Å": "5 O, 2 In and 1 Zn", "bonds_broken": "1 In–O, 1 Ga–O and 3 Zn–O", "bonds_made": "2 In–O and 3 Zn–O"}, "trapped_electrons'_Kohn–Sham_level_eV": {"r²SCAN": -0.17, "HSE06": -0.67, "DD-PBE0": -1.41, "HISS": -1.27, "HSE06, relaxed": -0.68}, "formation_energy_eV": {"r²SCAN": 4.95, "HSE06": 4.84, "DD-PBE0": 4.87, "HISS": 5.21, "HSE06, relaxed": 4.84}}, {"charge": "−1", "starting_structures": "104, of which 82 gave electrons to the conduction band and 5 trapped their charge elsewhere in the film", "hydrogen_is": "H on metal", "hydrogen": [{"nearest_O_Å": 2.793, "its_metals": "Zn at 1.69 Å (4 O), In at 2.01 Å (5 O)", "Bader_charge_e": -0.5}], "trapped_electrons": {"of_the_highest_filled_level": "Zn with 2 O has 25% (and gains 0.71 e), In with 4 O has 11% (and gains 0.41 e)", "closest_of_those_metals": "Zn–In at 2.62 Å, against 2.89 in the perfect film"}, "from_the_chosen_site_Å": 0.78, "film's_change": {"furthest_move": "O by 2.08 Å", "move_over_0.5_Å": "4 O, 2 In and 1 Zn", "bonds_broken": "1 In–O, 1 Ga–O and 3 Zn–O", "bonds_made": "2 In–O and 3 Zn–O"}, "atoms_within_3.5_Å_xyz": "H 0.00 0.00 0.00; Zn -1.66 -0.31 0.07; In 1.34 0.99 1.13; Zn 1.26 -2.27 0.85; O 2.59 0.85 -0.60; O -2.25 1.79 -0.07; O 0.57 2.90 0.37; O -2.26 -0.41 1.94; O 2.19 -0.83 1.95; In -0.73 0.41 -2.95; O -1.94 -2.39 -0.15; O -2.43 -0.25 -1.89; O 0.25 1.12 2.96; Ga -0.94 2.95 -0.70; O -0.25 2.27 -2.24; O 2.67 -1.95 -0.43; In 2.58 -0.61 -2.10; O 0.78 -0.92 -3.17", "H's_wavenumbers_cm⁻¹": [1458, 757, 596], "trapped_electrons'_Kohn–Sham_level_eV": {"r²SCAN": -0.19, "HSE06": -0.73, "DD-PBE0": -1.45, "HISS": -1.25, "HSE06, relaxed": -0.8}, "formation_energy_eV": {"r²SCAN": 5.1, "HSE06": 4.78, "DD-PBE0": 4.47, "HISS": 4.81, "HSE06, relaxed": 4.75}, "of_which_the_images'_correction_in_r²SCAN_eV": 0.1, "to_add_for_a_free_energy_eV": {"note": "Those two gases can't be in equilibrium together. In H₂, water sets a far lower potential for O, which wasn't calculated."}}], "level_(+1/−1)_from_the_conduction_edge_eV": {"r²SCAN": 1.21, "HSE06": 1.05, "DD-PBE0": 0.72, "HISS": 0.76, "HSE06, relaxed": 1.02}, "stable_charge_at_the_conduction_edge,_before_any_hop": {"r²SCAN": "+1", "HSE06": "+1", "DD-PBE0": "+1", "HISS": "+1", "HSE06, relaxed": "+1"}, "those_methods_agree_on_it": true, "formation_energy_of_this_site's_vacancy_with_no_H,_before_any_settling_elsewhere,_by_charge_eV": {"+2": {"r²SCAN": 3.0, "HSE06": 3.11, "DD-PBE0": 3.81, "HISS": 4.14, "HSE06, relaxed": 3.15}, "0": {"r²SCAN": 3.73, "HSE06": 3.53, "DD-PBE0": 3.57, "HISS": 4.02, "HSE06, relaxed": 3.53}}, "energy_of_filling_it_from_H₂,_for_each_H,_with_electrons_at_the_conduction_edge_eV": {"from charge 0 to +1": {"r²SCAN": -1.04, "HSE06": -0.85, "DD-PBE0": -0.54, "HISS": -0.73, "HSE06, relaxed": -0.83}, "from charge +2 to +1": {"r²SCAN": -0.31, "HSE06": -0.44, "DD-PBE0": -0.79, "HISS": -0.85, "HSE06, relaxed": -0.44}}, "notes": ["At charge 0, in r²SCAN, the highest filled level lies over the conduction edge or within 0.6 eV of it, so in a larger cell the band may take its electrons.", "At charge −1, in r²SCAN, the highest filled level lies over the conduction edge or within 0.3 eV of it, so in a larger cell the band may take its electrons.", "At charge −1, a start whose charge was trapped further off, and so doesn't count as this defect's, lay 0.4 eV lower in the search."], "note_on_the_runs": "A run of rough relaxations has up to four, with the time of all and the steps of the longest.", "run_times": ["rough r²SCAN relaxations of a search, in our DFT code, 14 runs (168 atoms): 47 to 367 s each on 8 vCPUs (AMD EPYC).", "relaxations with a learned potential, and not DFT (168 atoms): 8 s on one shared H100.", "rough r²SCAN relaxations of a search, in our DFT code, 38 runs (168 atoms): 98 to 1,930 s each on 4 vCPUs (AMD EPYC, AMD EPYC 9755, Intel Xeon).", "r²SCAN relaxation and single point, in our DFT code, 5 runs (168 atoms): 289 to 907 s each on 8 vCPUs (AMD EPYC, AMD EPYC 9755).", "single points in HSE06, DD-PBE0, HISS, with the search for lower states, in our DFT code, 2 runs (168 atoms): 39 s each on one H200.", "HSE06 relaxation and single point, in our DFT code, 2 runs (168 atoms): 23 to 27 s each on one H200.", "r²SCAN force constants by finite differences, in our DFT code, 3 runs (168 atoms): 224 to 712 s each on 8 vCPUs (AMD EPYC, AMD EPYC 9755).", "single points in HSE06, DD-PBE0, HISS, with the search for lower states, in our DFT code, 2 runs (168 atoms): 43 to 142 s each on one H100.", "HSE06 relaxation and single point, in our DFT code, 2 runs (168 atoms): 24 to 60 s each on one H100.", "the molecule O₂ in each method, in our DFT code (2 atoms): 46 s on one H200.", "the molecule H₂ in each method, in our DFT code (2 atoms): 46 s on one H200.", "single points in r²SCAN, HSE06, DD-PBE0, HISS, with the search for lower states, in our DFT code (168 atoms): 119 s on one H200.", "single points in HSE06, with the search for lower states, in our DFT code (168 atoms): 42 s on one H200."]}